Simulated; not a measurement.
{"film": "amorphous In–Ga–Zn oxide (In:Ga:Zn = 4:1:1)", "defect": "a proton", "series": "Protons in whole cells of amorphous In–Ga–Zn oxides, from film to film", "method": "Plane-wave PAW DFT in our DFT code, at the one k-point (¼, ¼, ¼) and at the film's own fixed lattice. r²SCAN found the structures, with the middle of a smooth cutoff at 330 eV in the searches and then at 540 eV. HSE06, DD-PBE0 and HISS are single points at those structures, at 510 eV. DD-PBE0 has 1/ε∞ = 0.257 of exact exchange, by the film's calculated ε∞, and HISS is a double range-separated hybrid. An even number of electrons was relaxed without spin, and then tested for a lower magnetic state in r²SCAN, but not in the hybrids. \"HSE06, relaxed\" has each structure converged again in HSE06. The search alone was at the k-point (½, ½, ½). A site is named by the metals about its O in the perfect film. The proton was relaxed from three starts on every O, and from more on the lower ones, with no anneal of the film. The hydride was relaxed in holes throughout the cell, and again about the lowest. A minimum or a hop wasn't kept if its atoms that move over 0.5 Å are 20 or more, and form a chain across the cell, and so join their own images. A glass can relax for good when it's disturbed. So at low or limiting minima the defect was undone and the film relaxed, and any gain of over 0.05 eV was added back there, and at each minimum that is nearer to that film than to the first. That test can miss a gain, so a low site may still owe some of its depth to one. It can also find a gain that a form hadn't taken, which puts that form too high. At −1, H was also searched throughout the cell as a hydroxyl beside two electrons that metals trap, mostly by drawing two metals together as the O between them made way. That search was at (¼, ¼, ¼), and passed over any form whose undoing left the glass itself lower. Each such form has its own correction for images. It had no hops, so how fast it arises is unknown. The table's energies are r²SCAN single points at 540 eV on the search's structures. An O's lowest minimum may also be one that the search for hops came upon, and the low sites were searched hardest. The cell's lowest were relaxed again at 540 eV. A linear fit of ours, of the hybrids' energies to interatomic distances, then picked any further minima of charge +1 that a hybrid might put under the lowest, and up to three of those were converged too. One was passed over if it lay in another relaxed film, or if its own or a neighbour's undoing showed a gain in r²SCAN, or by that fit one of over half its depth in a hybrid. No value is the fit's. A formation energy has the Fermi level at the same method's conduction edge, with the atoms at rest, counts O from ½O₂ and H from ½H₂, and has Kumagai and Oba's correction for a charge's images, as the mean over the cell's converged structures at that charge. The level is the Fermi level at which the lowest forms that were found at the two charges tie, wherever they lie in the cell. It's counted from that edge, so one in the gap is negative. Lengths, charges and harmonic wavenumbers are r²SCAN's. In, Ga and Zn count as bonded to O within 2.65, 2.35 and 2.5 Å, and to H within 2.45, 2.2 and 2.25. A bond to O is broken or made if it passes that by 0.15 Å on both sides.", "film's_making": "The film is modelled by 7 cubic, periodic and stoichiometric cells of 174 atoms, with no surface and no hydrogen of their own. A learned potential cooled each from a melt, at 10 K/ps from 1,900 to 700 K, at no pressure. 1 more of this film's cells was dropped for beginning to crystallise. r²SCAN relaxed the cells to zero pressure, though a cube keeps a shear stress of about 1 GPa, and aged them: it put a vacancy (neutral, and +2) or a proton at each O, or a hydride beside each metal atom, relaxed, undid that and relaxed again, and kept any form that was over 0.04 eV lower with no O–O or metal–metal bond. A wider search can still find lower ones. A sputtered or ALD film isn't made so, and its structure may differ.", "known_errors": "In six cells of different compositions, r²SCAN's search for the proton went on with more starts at every O and about 70% more hops, which lowered the lowest site in one, by 0.06 eV. An anneal by a learned potential, of 32 ps at up to 900 K, then led to a deeper site in two, by 0.12 and 0.18 eV (9 and 15% of the long-range barrier), or in all six, by up to 0.5, if changes that span the cell count. None of those cells was of lowered density. Some of a site's depth in a hybrid may be a gain of the film's that r²SCAN lacks. The remaining tests were of defects at single sites in such films. Forms in five compositions were relaxed again in cells eight times as large, in r²SCAN at the lower cutoff and with no new search. Some bare vacancies then gave their electrons to the band, and fell by 0.4 to 1.5 eV (30% of r²SCAN's gap or more), so the small cell can hold forms that a film wouldn't. They were all three neutral ones whose filled level lay within 0.3 eV of the conduction edge, three of 13 from there to 0.7, and seven of nine at +1 within 0.6, but none of 13 deeper forms. With electrons kept at the defect, 39 levels moved by 0.05 eV (root mean square; 4% of that gap), and 81 formation energies by 0.06, but 20 others, in which more than five atoms move over 0.5 Å, by 0.18 (15%). At the same structures, 16 r²SCAN levels differed in VASP by 0.04 eV, and 40 formation energies by 0.07 (root mean squares; 3 and 5% of the gap). From each method's conduction edge, 29 levels lay on average 0.57 eV higher in r²SCAN than in the RPA with G₀W₀'s edge, and 0.40 higher in HSE06 (19 and 14% of G₀W₀'s gap). DD-PBE0's and HISS's differed from the RPA's by 2 and 5% of it (root mean squares), though their gaps are 17% wider. Those tests were made before the hydroxyl was searched at −1. With about twice the starts its energy stayed within 0.05 eV at 17 of 24 sites, fell at six, by up to 0.3 eV (about 25% of r²SCAN's gap), and rose at one, by 0.4. A site then also starts from the whole cell's other minima, which lowered about one in eight, by a median of 0.3 eV and up to 1.2. Others may be missed by as much. In cells eight times as large, 20 forms with two electrons trapped beside one H were relaxed again too. Five of the nine whose filled level lay over r²SCAN's conduction edge or within 0.3 eV of it gave them to the band, but none of 11 deeper ones. With their electrons kept, their levels moved by 0.05 eV (root mean square; 3% of r²SCAN's gap). With the hydroxyl, 13 r²SCAN levels differed in VASP by 0.02 eV (2% of the gap), and 11 lay on average 0.57 eV over the RPA's, HSE06's 0.36 over, DD-PBE0's 0.04 under and HISS's 0.06 over (19, 12, 1 and 2% of G₀W₀'s gap). The correction for images puts its whole charge at the H, which by a model of two point charges lowers its level by about 0.02 eV.", "lab_check": "We found no measured thermodynamic level or formation energy of this defect in an amorphous film, so those and their trends with composition are unchecked. r²SCAN and HSE06 make H a shallow donor in crystalline ZnO, In₂O₃ and β-Ga₂O₃, as H or muonium is observed to be, while DD-PBE0 and HISS put its (+1/−1) level 0.3 eV under β-Ga₂O₃'s conduction edge. In dense amorphous InGaZnO₄ each method makes the lowest H⁺ stabler than the lowest H⁻ up to the conduction edge, in all eight cells, and in HSE06 no neutral atom was stable at any of 58 sites, as measured carriers and muons imply. A hydroxyl beside two trapped electrons, which was searched after that check, is stabler than the cell's lowest H⁺ at the edge in one of them in DD-PBE0 and HISS, and in none in r²SCAN or HSE06. With no bar set, H⁻'s filled level there (at the 50 or so sites where it stood out from the valence band) was on average 27% shallower in HSE06 than a measured state that grows with H but may be OH's, and 3 to 6% deeper in HISS and DD-PBE0. Five of hydrogen's harmonic wavenumbers in crystalline ZnO and In₂O₃ were 5.3% from measured ones in r²SCAN (root mean square, with the stretches' anharmonicity taken out), which just misses our bar of 5%. HSE06's gap of amorphous InGaZnO₄ is 21% under measured ones, and DD-PBE0's and HISS's are 8 to 9% over.", "cell": {"name": "cell 1", "atoms": "In48 Ga12 Zn12 O102", "side_Å": 13.16, "film's_density_g/cm³": 6.37, "defects_per_cm³": "4e+20"}, "table_in_r²SCAN": {"columns": "the O and its metals; and at its lowest minimum, H's distances to that O and to the next in Å, the furthest move of an atom of the film in Å, and the energy. Energies are in eV, over the table's lowest.", "rows": ["72 In2Ga 0.975 2.03 1.0 1.26", "73 In2Ga 1.000 1.61 0.7 0.89", "74 InGa2 1.007 1.75 1.0 1.18", "75 In2Ga2 0.978 2.02 0.3 1.29", "76 In2Zn2 0.982 1.88 1.0 0.41", "77 In2Zn2 0.980 2.07 0.8 1.22", "78 In3 0.992 1.85 0.2 0.68", "79 InGaZn 0.982 1.94 0.8 0.76", "80 InGaZn 0.980 2.11 0.5 1.06", "81 In3Zn 0.971 2.30 1.4 1.11", "82 In4 0.981 1.98 0.4 1.03", "83 In4 0.988 1.78 0.9 1.56", "84 In3 0.978 2.09 0.3 0.61", "85 In4 1.016 1.55 0.7 0.23", "86 In3Zn 1.028 1.59 0.6 0.92", "87 In2Zn 1.013 1.59 0.3 0.45", "88 In2Ga 1.030 1.52 1.1 0.60", "89 In4 0.999 1.70 0.5 1.24", "90 In2GaZn 0.980 1.89 0.8 1.59", "91 InZn3 1.009 1.65 0.9 0.61", "92 In3 0.976 1.89 0.5 1.19", "93 In2Zn2 0.990 1.80 1.0 0.80", "94 In3Zn 1.000 1.74 1.1 0.68", "95 In3Zn 0.972 2.12 0.7 1.18", "96 In3Ga 0.982 1.79 0.5 1.35", "97 In4 0.973 2.23 0.5 1.39", "98 In4 1.059 1.41 0.8 1.27", "99 In2Ga 0.997 1.69 0.8 1.05", "100 In3 1.009 1.67 1.1 0.41", "101 In3 1.004 1.61 0.2 0.26", "102 In3Ga 0.975 1.95 0.4 1.51", "103 In4 0.977 2.13 1.1 0.94", "104 In3Zn 0.994 1.71 0.9 0.95", "105 In3 0.975 2.33 0.5 1.36", "106 In3 0.991 1.74 0.6 0.44", "107 In3 0.967 2.45 0.2 0.75", "108 In3Zn 0.991 1.78 0.3 1.44", "109 InGaZn 0.990 1.91 0.2 0.95", "110 In4 0.976 2.12 0.7 1.17", "111 In3 0.990 1.71 0.5 1.32", "112 In3 0.999 1.66 1.1 0.40", "113 InGa2Zn 0.995 1.67 0.5 1.64", "114 In3Zn 0.989 1.93 0.8 1.54", "115 In2GaZn 0.978 1.93 0.8 1.21", "116 InGaZn 0.982 1.89 1.4 0.46", "117 In3 1.030 1.49 0.7 0.66", "118 In2Ga2 0.974 2.09 0.7 2.15", "119 In3Zn 0.977 2.07 0.9 1.47", "120 In3 0.982 2.21 0.6 0.88", "121 InZn3 0.978 1.96 1.6 0.67", "122 In2Zn2 0.972 2.27 0.7 1.68", "123 In2Ga 0.981 2.09 0.2 1.51", "124 In4 0.982 2.28 1.0 1.52", "125 In2Zn2 1.020 1.62 0.5 1.01", "126 InGaZn2 0.988 1.84 0.7 1.17", "127 In2Zn 1.024 1.57 0.7 0.77", "128 In3Ga 0.992 1.75 0.9 1.38", "129 In3Zn 0.972 2.20 0.3 1.06", "130 In3 0.971 2.33 1.2 0.37", "131 In3Zn 0.988 1.86 0.5 1.92", "132 Ga2Zn 0.967 2.24 1.2 0.98", "133 In4 0.979 1.91 0.9 1.52", "134 In2Ga2 0.987 1.80 0.4 2.25", "135 In3Ga 0.996 1.75 0.5 1.84", "136 In2Ga 1.057 1.43 0.9 0.89", "137 In2Zn 1.044 1.49 0.4 0.54", "138 In2Ga 0.986 1.77 0.3 0.00", "139 In2Ga 1.016 1.61 0.5 0.72", "140 InGa2 0.979 2.13 0.5 1.30", "141 In3 0.994 1.78 0.8 0.68", "142 In2Ga 0.976 2.06 0.7 0.77", "143 In3 0.992 1.84 1.0 0.41", "144 In2Ga2 1.045 1.47 0.7 1.71", "145 In3Zn 0.974 2.23 0.8 1.51", "146 In4 0.984 2.20 1.3 1.04", "147 In3Ga 1.011 1.56 0.7 1.18", "148 GaZn3 0.976 2.29 1.1 1.43", "149 In3Zn 0.988 1.88 1.1 0.63", "150 In4 0.981 1.70 0.6 1.00", "151 In4 1.020 1.62 0.6 1.72", "152 InGa2Zn 0.993 1.59 1.1 0.99", "153 In4 0.976 1.96 0.5 1.03", "154 In3Ga 1.006 1.70 0.7 1.55", "155 In3 1.027 1.52 0.9 0.84", "156 In2Ga 0.975 2.12 0.9 0.32", "157 In3Zn 0.999 1.74 0.4 0.91", "158 InGaZn 1.016 1.62 0.3 1.45", "159 In2GaZn 1.036 1.53 0.6 1.54", "160 In3Ga 0.973 2.19 0.3 1.65", "161 In3Ga 0.973 2.05 0.7 1.29", "162 Ga2Zn 0.984 2.10 0.9 0.82", "163 In2GaZn 0.993 1.70 0.4 1.44", "164 In2Zn 0.967 2.04 0.3 0.52", "165 In3 1.063 1.45 0.3 0.38", "166 In3 1.014 1.59 0.9 0.75", "167 In3Ga 0.975 1.95 0.8 1.21", "168 In4 0.968 2.29 0.5 1.28", "169 In2Ga 0.974 2.15 1.0 0.73", "170 In3Ga 0.982 1.95 1.0 1.11", "171 In2GaZn 0.968 2.17 0.8 0.96", "172 In3 1.003 1.67 0.3 1.38", "173 In2Ga 0.981 1.81 1.0 1.05"], "mean_eV": 1.06, "standard_deviation_eV": 0.44, "mean_by_metals_eV": {"In2Zn": "0.57 at 4 sites", "In3": "0.72 at 19 sites", "In2Ga": "0.82 at 12 sites", "InGaZn": "0.93 at 5 sites", "In2Zn2": "1.02 at 5 sites", "In3Zn": "1.18 at 13 sites", "In4": "1.19 at 15 sites", "In2GaZn": "1.34 at 5 sites", "In3Ga": "1.41 at 10 sites", "In2Ga2": "1.85 at 4 sites"}}, "cell's_gap_eV": {"r²SCAN": 1.07, "HSE06": 2.11, "DD-PBE0": 2.86, "HISS": 2.98, "HSE06, relaxed": 2.19}, "lowest_at_charge_+1": [{"site": "O 138 (In2Ga)", "its_metals_in_the_perfect_film_(and_how_many_O_each_has)": "Ga at 1.99 Å (5 O), In at 2.07 Å (6 O), In at 2.12 Å (6 O)", "hydrogen_is": "a hydroxyl", "hydrogen": [{"nearest_O_Å": 0.987, "next_O_Å": 1.77, "between_those_O_Å": 2.74, "nearest_O's_metals": "In at 2.13 Å (6 O), In at 2.21 Å (6 O)", "Bader_charge_e": 0.61}], "H's_wavenumbers_cm⁻¹": [3264, 1084, 859], "film's_change": {"furthest_move": "O by 0.33 Å"}, "atoms_within_3.5_Å_xyz": "H 0.00 0.00 0.00; O 0.32 -0.64 0.68; O -0.64 1.37 -0.93; O -2.22 -1.44 -0.40; In 2.43 -0.58 0.97; O -0.67 1.77 1.99; In -0.95 -2.43 0.88; In -2.61 0.60 -0.66; In 0.20 2.79 0.38; Ga -0.22 0.19 2.91; O 2.46 1.59 0.82; In -0.25 0.89 -2.97; O 1.18 -0.57 -2.91; O 2.84 -1.41 -0.90; O -1.49 -1.23 2.70; In 1.12 -2.43 -2.05; O 1.44 -0.69 3.03; O 0.37 -3.45 -0.43", "formation_energy_eV": {"r²SCAN": -1.76, "HSE06": -1.66, "DD-PBE0": -1.35, "HISS": -1.44, "HSE06, relaxed": -1.61}}, {"site": "O 138 (In2Ga)", "its_metals_in_the_perfect_film_(and_how_many_O_each_has)": "Ga at 1.99 Å (5 O), In at 2.07 Å (6 O), In at 2.12 Å (6 O)", "hydrogen_is": "a hydroxyl", "hydrogen": [{"nearest_O_Å": 0.99, "next_O_Å": 1.75, "between_those_O_Å": 2.73, "nearest_O's_metals": "In at 2.13 Å (6 O), In at 2.22 Å (6 O)", "Bader_charge_e": 0.61}], "H's_wavenumbers_cm⁻¹": [3208, 1093, 911], "film's_change": {"furthest_move": "In by 1.14 Å", "move_over_0.5_Å": "1 In and 1 O", "bonds_broken": "2 In–O", "bonds_made": "2 In–O"}, "atoms_within_3.5_Å_xyz": "H 0.00 0.00 0.00; O 0.31 -0.63 0.69; O -0.60 1.34 -0.96; In 2.43 -0.61 0.91; O -0.68 1.76 1.93; O -2.28 -1.42 -0.34; In -2.60 0.62 -0.65; In -0.97 -2.44 0.85; In 0.19 2.78 0.32; Ga -0.19 0.19 2.84; O 2.47 1.55 0.78; In -0.25 0.85 -3.01; O 1.17 -0.61 -2.98; O -1.47 -1.23 2.70; O 2.84 -1.42 -0.95; O 1.49 -0.71 3.00; In 1.00 -2.47 -2.16; O -2.19 -0.01 -2.73", "formation_energy_eV": {"r²SCAN": -1.61, "HSE06": -1.5, "DD-PBE0": -1.19, "HISS": -1.28, "HSE06, relaxed": -1.44}}], "lowest_H⁻_at_charge_−1,_from_172_starts": [{"hydrogen_is": "H on metal", "hydrogen": [{"nearest_O_Å": 2.415, "its_metals": "In at 1.81 Å (4 O), In at 2.02 Å (5 O), In at 2.41 Å (5 O)", "Bader_charge_e": -0.45}], "H's_wavenumbers_cm⁻¹": [1631, 786, 675], "film's_change": {"furthest_move": "O by 1.14 Å", "move_over_0.5_Å": "2 O", "bonds_broken": "2 In–O", "bonds_made": "3 In–O"}, "atoms_within_3.5_Å_xyz": "H 0.00 0.00 0.00; In -0.05 -1.75 0.46; In 1.01 1.59 -0.72; In -2.23 0.76 0.49; O 1.16 -0.14 -2.12; O -0.96 2.38 -0.03; O 0.92 -0.97 2.21; O -2.07 -1.26 0.98; O -2.17 0.11 -1.60; O 1.38 2.11 1.26; In -0.75 0.25 -3.09; O -1.57 1.25 2.56; O 0.27 -3.05 -1.22; O -0.14 2.26 -2.54", "formation_energy_eV": {"r²SCAN": 1.21, "HSE06": 1.09, "DD-PBE0": 0.76, "HISS": 0.7, "HSE06, relaxed": 1.03}, "notes": ["Converging it again in HSE06 moved an atom by 0.8 Å, to another structure, whose energy is the one given."]}, {"hydrogen_is": "H on metal", "hydrogen": [{"nearest_O_Å": 2.416, "its_metals": "In at 1.81 Å (4 O), In at 2.01 Å (5 O), In at 2.43 Å (5 O)", "Bader_charge_e": -0.45}], "H's_wavenumbers_cm⁻¹": [1627, 778, 675], "film's_change": {"furthest_move": "O by 1.14 Å", "move_over_0.5_Å": "2 O and 1 Zn", "bonds_broken": "2 In–O and 1 Zn–O", "bonds_made": "3 In–O and 1 Zn–O"}, "atoms_within_3.5_Å_xyz": "H 0.00 0.00 0.00; In -0.06 -1.75 0.47; In 1.00 1.59 -0.72; O 1.15 -0.13 -2.12; In -2.25 0.76 0.49; O -0.98 2.38 -0.03; O 0.91 -0.97 2.23; O -2.09 -1.26 0.99; O -2.18 0.11 -1.60; O 1.37 2.12 1.26; In -0.77 0.26 -3.08; O -1.59 1.26 2.57; O 0.27 -3.03 -1.22; O -0.14 2.27 -2.54", "formation_energy_eV": {"r²SCAN": 1.21, "HSE06": 1.08, "DD-PBE0": 0.74, "HISS": 0.63, "HSE06, relaxed": 0.93}, "notes": ["Converging it again in HSE06 moved an atom by 0.8 Å, to another structure, whose energy is the one given."]}], "level_(+1/−1)_with_H⁻_alone_at_−1,_from_the_conduction_edge_eV": {"r²SCAN": 1.48, "HSE06": 1.37, "DD-PBE0": 1.04, "HISS": 1.04, "HSE06, relaxed": 1.27}, "methods_agree_on_its_sign": true, "lowest_hydroxyls_beside_two_trapped_electrons_at_charge_−1,_from_405_starts": [{"hydrogen_is": "a hydroxyl", "hydrogen": [{"nearest_O_Å": 0.983, "next_O_Å": 1.87, "between_those_O_Å": 2.82, "nearest_O's_metals": "Zn at 2.17 Å (4 O), In at 2.21 Å (5 O), In at 2.40 Å (6 O)", "Bader_charge_e": 0.6}], "trapped_electrons": {"of_the_highest_filled_level": "In with 3 O has 31% (and gains 0.80 e), In with 6 O has 5% (and gains 0.10 e)", "closest_of_those_metals": "In–In at 3.24 Å, against 3.51 in the perfect film"}, "H's_wavenumbers_cm⁻¹": [3362, 982, 852], "film's_change": {"furthest_move": "O by 1.48 Å", "move_over_0.5_Å": "2 O and 1 Zn", "bonds_broken": "1 In–O and 1 Zn–O", "bonds_made": "1 In–O and 1 Zn–O"}, "atoms_within_3.5_Å_xyz": "H 0.00 0.00 0.00; O 0.11 -0.93 -0.30; O -0.37 1.83 0.00; In -0.79 1.59 -2.05; In -1.80 -1.70 -1.11; Zn 1.65 -1.82 -1.53; In 0.14 -2.59 1.42; In -1.93 -0.25 2.27; In 1.39 2.52 1.00; O -1.34 -0.36 -2.73; O 1.56 -1.26 2.39; O 0.64 1.58 2.65; O 3.02 1.43 0.22; In 3.11 -0.62 1.07; O 1.20 1.69 -2.73", "formation_energy_eV": {"r²SCAN": 0.43, "HSE06": 0.28, "DD-PBE0": -0.02, "HISS": 0.16, "HSE06, relaxed": 0.23}, "notes": ["Here, in r²SCAN, the highest filled level lies over the conduction edge or within 0.3 eV of it, so in a larger cell the band may take its electrons.", "The film doesn't go back once this form is undone, but in r²SCAN stays 0.06 eV over where it began, which could hide a gain of its own."]}, {"hydrogen_is": "a hydroxyl", "hydrogen": [{"nearest_O_Å": 1.018, "next_O_Å": 1.56, "between_those_O_Å": 2.57, "nearest_O's_metals": "In at 2.30 Å (6 O), In at 2.30 Å (6 O), In at 2.44 Å (6 O), In at 2.57 Å (6 O)", "Bader_charge_e": 0.62}], "trapped_electrons": {"of_the_highest_filled_level": "In with 3 O has 28% (and gains 0.75 e)"}, "H's_wavenumbers_cm⁻¹": [2690, 1263, 1125], "film's_change": {"furthest_move": "O by 1.43 Å", "move_over_0.5_Å": "2 O and 1 Zn", "bonds_broken": "1 In–O and 2 Zn–O", "bonds_made": "1 In–O and 1 Zn–O"}, "atoms_within_3.5_Å_xyz": "H 0.00 0.00 0.00; O -0.75 -0.22 0.66; O 1.21 0.52 -0.85; In -0.07 1.47 2.07; In -1.94 -1.19 -1.23; O -1.73 0.85 -1.79; In 2.65 -0.38 0.39; O 1.43 -2.26 0.59; In -0.41 -2.29 1.58; O -0.48 2.76 0.38; O -0.14 -1.81 -2.26; In -2.50 1.58 0.11; In 1.08 2.64 -1.12; In 1.05 -0.11 -2.89; O 1.96 0.74 2.25; O -1.94 -2.88 0.16", "formation_energy_eV": {"r²SCAN": 0.61, "HSE06": 0.51, "DD-PBE0": 0.23, "HISS": 0.52, "HSE06, relaxed": 0.45}, "notes": ["Here, in r²SCAN and HSE06, the highest filled level lies over the conduction edge or within 0.3 eV of it, so in a larger cell the band may take its electrons.", "The film doesn't go back once this form is undone, but in r²SCAN stays 0.06 eV over where it began, which could hide a gain of its own."]}, {"hydrogen_is": "a hydroxyl", "hydrogen": [{"nearest_O_Å": 0.974, "next_O_Å": 2.19, "between_those_O_Å": 2.77, "nearest_O's_metals": "Zn at 2.06 Å (5 O), In at 2.23 Å (5 O), In at 2.40 Å (6 O)", "Bader_charge_e": 0.57}], "trapped_electrons": {"of_the_highest_filled_level": "In with 4 O has 22% (and gains 0.66 e), In with 5 O has 11% (and gains 0.31 e)", "closest_of_those_metals": "In–In at 2.83 Å, against 3.25 in the perfect film"}, "H's_wavenumbers_cm⁻¹": [3592, 924, 797], "film's_change": {"furthest_move": "O by 1.99 Å", "move_over_0.5_Å": "1 O", "bonds_broken": "2 In–O", "bonds_made": "1 In–O"}, "atoms_within_3.5_Å_xyz": "H 0.00 0.00 0.00; O 0.91 -0.34 0.10; O -0.97 0.80 1.79; O -1.20 1.55 -1.25; Zn -1.02 -0.17 -2.16; Zn 0.54 -2.37 0.12; O -1.28 -1.87 -1.01; In 1.08 1.21 1.93; In 2.10 0.92 -1.30; O 1.37 2.34 0.07; O 0.91 0.00 -2.79; O 0.52 -2.25 2.08; In -1.08 -1.03 2.73; Ga -0.22 3.09 -0.62", "formation_energy_eV": {"r²SCAN": 0.81, "HSE06": 0.69, "DD-PBE0": 0.37, "HISS": 0.48, "HSE06, relaxed": 0.64}, "notes": ["Here, in r²SCAN, the highest filled level lies over the conduction edge or within 0.3 eV of it, so in a larger cell the band may take its electrons.", "The film doesn't go back once this form is undone, but in r²SCAN stays 0.06 eV over where it began, which could hide a gain of its own."]}], "that_level_with_the_lower_of_H⁻_and_a_hydroxyl_beside_two_trapped_electrons_eV": {"r²SCAN": 1.09, "HSE06": 0.97, "DD-PBE0": 0.66, "HISS": 0.8, "HSE06, relaxed": 0.92}, "methods_agree_on_that_one's_sign": true, "note_on_it": "In r²SCAN it rests on a shallow trap, whose electrons the band may take in a larger cell.", "notes": ["The defect was undone at 68 minima of charge +1, and the film gained under 0.05 eV at each."], "run_times": ["rough r²SCAN relaxations of a search, in our DFT code, 59 runs (174 to 175 atoms): 38 to 656 s each on 8 vCPUs (AMD EPYC, Intel Xeon).", "r²SCAN single points at the search's sites, with the search for lower states, in our DFT code, 5 runs (175 atoms): 33 to 98 s each on one H200.", "r²SCAN single points at the search's sites, with the search for lower states, in our DFT code (175 atoms): 13 s on one H100.", "rough r²SCAN relaxations of a search, in our DFT code, 20 runs (175 atoms): 30 to 65 s each on one H200.", "rough r²SCAN relaxations of a search, in our DFT code, 2 runs (175 atoms): 40 to 56 s each on one H100.", "r²SCAN relaxation and single point, in our DFT code, 9 runs (174 to 175 atoms): 13 to 20 s each on one H200.", "single points in HSE06, DD-PBE0, HISS, with the search for lower states, in our DFT code, 20 runs (174 to 175 atoms): 42 to 57 s each on one H200.", "HSE06 relaxation and single point, in our DFT code, 9 runs (174 to 175 atoms): 21 to 33 s each on one H200.", "single points in r²SCAN, HSE06, DD-PBE0, HISS, with the search for lower states, in our DFT code (174 atoms): 149 s on one H200.", "single points in HSE06, with the search for lower states, in our DFT code (174 atoms): 40 s on one H200.", "the whole cell's rough r²SCAN force constants, by finite differences, in our DFT code, 17 runs (175 atoms): 141 to 177 s each on one H200.", "r²SCAN saddle search and single point, in our DFT code, 11 runs (175 atoms): 14 to 19 s each on one H200.", "HSE06 saddle search and single point, in our DFT code, 6 runs (175 atoms): 34 to 69 s each on one H100.", "HSE06 saddle search and single point, in our DFT code, 9 runs (175 atoms): 33 to 44 s each on one H200.", "the molecule H₂ in each method, in our DFT code (2 atoms): 136 s on one H200.", "r²SCAN relaxation and single point, in our DFT code, 8 runs (174 to 175 atoms): 170 to 670 s each on 8 vCPUs (AMD EPYC, Intel Xeon).", "single points in HSE06, DD-PBE0, HISS, with the search for lower states, in our DFT code, 10 runs (175 atoms): 44 to 77 s each on one H100.", "HSE06 relaxation and single point, in our DFT code, 4 runs (175 atoms): 26 to 34 s each on one H100.", "the whole cell's rough r²SCAN force constants, by finite differences, in our DFT code, 6 runs (175 atoms): 143 to 213 s each on one H100.", "r²SCAN saddle search and single point, in our DFT code, 5 runs (175 atoms): 334 to 531 s each on 8 vCPUs (AMD EPYC, Intel Xeon).", "r²SCAN force constants by finite differences, in our DFT code, 8 runs (175 atoms): 13 to 20 s each on one H200.", "r²SCAN force constants by finite differences, in our DFT code, 4 runs (175 atoms): 598 to 1,227 s each on 8 vCPUs (Intel Xeon).", "rough r²SCAN relaxations of a search, in our DFT code, 107 runs (174 to 175 atoms): 126 to 3,038 s each on 4 vCPUs (AMD EPYC, Intel Xeon).", "HSE06 relaxation and single point, in our DFT code (175 atoms): 480 s on 16 vCPUs (AMD EPYC)."]}